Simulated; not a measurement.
{"formula": "AgNiAuF6", "space_group": "P-31c", "property": "electric field gradients and quadrupole couplings", "method": {"name": "r²SCAN+U (U = 2.4 eV on Ni)", "program": "our DFT code", "known_error": "These runs use our DFT code's usual PAW data, as the ground state did."}, "notes": ["The gradients are for atoms at rest. Vzz is the tensor's principal value of largest size. A coupling is the size of eQVzz/h, for the isotope's tabulated quadrupole moment Q (Stone, IAEA, INDC(NDS)-0833, 2021).", "Spin–orbit coupling is left out, which can move the gradients at and beside Au. In our tests it moved some heavy elements' by next to nothing, and Bi's in Bi₂Se₃ by over half.", "The gradients are those of the magnetic state, whose order, uneven filling of the orbitals or slight distortion can give a site a gradient or an asymmetry that the structure's symmetry forbids. Where it makes a site's atoms differ, the largest is given. An NQR line leaves out the hyperfine field of that order, which would split it.", "The remaining notes are on the crystal's structure and ground state.", "r²SCAN+U can choose the wrong magnetic order, or give one to a crystal that really has none."], "caution": "Some of these results are doubtful; see the notes after them.", "values": {"sites": {"Ag": {"Vzz_1e21_V_per_m2": -1.17, "asymmetry": 0.0}, "Ni": {"Vzz_1e21_V_per_m2": -0.03, "asymmetry": 0.0, "isotope": "61Ni", "quadrupole_coupling_size_MHz": 0.118, "highest_NQR_line_MHz": 0.059}, "Au": {"Vzz_1e21_V_per_m2": 1.48, "asymmetry": 0.0, "Vzz_axis": "along c", "isotope": "197Au", "quadrupole_coupling_size_MHz": 19.6, "highest_NQR_line_MHz": 9.78}, "F": {"Vzz_1e21_V_per_m2": -11.4, "asymmetry": 0.91}}}, "structure": {"cell": {"a": 5.483, "c": 9.838}, "sites": [["Ag", "2b", 0, 0, 0], ["Ni", "2c", "1/3", "2/3", 0.25], ["Au", "2d", "2/3", "1/3", 0.25], ["F", "12i", 0.0188, 0.3633, 0.1394]], "relaxed_in": "r²SCAN+U (U = 2.4 eV on Ni)", "starting_structure": "a calculated one from the Alexandria database"}, "ground_state": {"method": "r²SCAN+U", "program": "our DFT code", "energy_above_hull_meV_per_atom": 162, "magnetic_order": "antiferromagnetic"}, "notes_on_the_results": {"notes": ["By Löwdin's projections in our DFT code, Au's d orbitals hold 8.94 electrons, and dxy + dx²−y² − (dxz + dyz)/2 − dz² is −0.10, with z along the axis of Vzz. These counts move charge from anions to cations, so they compare only between sites with like neighbours, and to about 0.03 electron. A positive imbalance makes Vzz more positive, but uneven p orbitals, which aren't counted, often outweigh it.", "The gradient at Au is less sure than the known error says. Those of linear gold(I) were 11 to 38% too small, and those of square-planar gold(III) up to 1.9 mm/s off, most of all where the measured one is near zero.", "The gradient at Ni is less sure than the known error says. In our repeats of gradients over 0.3 × 10²¹ V/m² that passed our other checks, our DFT code's and VASP's sizes differed by over a quarter at 17 of 48 sites of Ni, against 4% of the sites of most other elements.", "Where the asymmetry is near 1, Vzz's sign and axis say little.", "The remaining notes are on the crystal's structure and ground state.", "The crystal has moments on Au, which has no U, and in our tests on such compounds the gap in r²SCAN+U was typically a third of HSE06's."]}, "run_times": {"this_property": ["Our DFT code, r²SCAN+U single point with electric field gradients (18 atoms, 196 k-points, spin-polarised): 98 s on 4 vCPUs (Intel Xeon).", "Our DFT code, r²SCAN+U single point (18 atoms, 196 k-points, spin-polarised): 38 s on 16 vCPUs (AMD EPYC).", "Together these used 17 vCPU-minutes."]}}